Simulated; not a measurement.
{"formula": "Cs2MgGe3Se8", "space_group": "P2_12_12_1", "property": "relaxed structure and ground state", "method": {"name": "r²SCAN-L", "program": "VASP 6.6.1", "in_general": "The crystal is relaxed with density functional theory in VASP, a plane-wave PAW code, using r²SCAN-L, a meta-GGA functional that takes the density's Laplacian in place of the orbitals' kinetic energy, with spin. DFT starts from a learned potential's guess (PET-MAD or PET-OMat) where that lies near the starting structure, and from the starting structure too where the guess goes far. A few collinear magnetic orders are tried wherever a moment survives, and the relaxation keeps the starting symmetry unless such an order lowers it. All this is at 0 K, for perfectly ordered crystals, without zero-point energy, spin–orbit coupling, a Hubbard U or long-range dispersion forces. VASP gives the energies, forces and stresses, and our own optimiser moves the atoms and the cell, with the stress corrected for the finite cutoff. With moments it converges badly in VASP at these settings. In our tests on 16 small magnets a tenth of its runs failed, and only four crystals had a result after four or more hours on 16 CPUs. Four elements that it doesn't take here converged in it to energies that seem too low by over 0.1 eV per atom, and a compound could do the same.", "caveats": ["In our tests this functional took one or more elements, which it isn't run on, to energies that seem too low by over 0.1 eV per atom. A compound could do the same."]}, "values": {"volume_Å3_per_atom": 32.34, "density_g_per_cm3": 4.18, "formation_energy_eV_per_atom": -0.81, "band_gap_eV": 1.74, "least_direct_gap_eV": 1.74, "magnetic_order": "none"}, "structure": {"cell": {"a": 7.723, "b": 13.06, "c": 17.955}, "sites": [["Cs", "4a", 0.2234, 0.1961, 0.3478], ["Cs", "4a", 0.2426, 0.1258, 0.9457], ["Mg", "4a", 0.0148, -0.0009, 0.6515], ["Ge", "4a", 0.0149, 0.528, 0.3466], ["Ge", "4a", 0.2336, 0.5495, 0.6781], ["Ge", "4a", 0.2412, 0.556, 0.0173], ["Se", "4a", -0.0019, 0.4078, 0.4502], ["Se", "4a", 0.0058, 0.9186, 0.2631], ["Se", "4a", 0.0068, 0.1194, 0.7647], ["Se", "4a", 0.0145, 0.1149, 0.5347], ["Se", "4a", 0.2149, 0.3727, 0.6392], ["Se", "4a", 0.233, 0.1299, 0.1505], ["Se", "4a", 0.2357, 0.3788, 0.0548], ["Se", "4a", 0.2377, 0.3717, 0.8446]], "relaxed_in": "r²SCAN-L", "starting_structure": "a measured one from the Crystallography Open Database", "before_relaxation": {"space_group": "P2_12_12_1", "cell": {"a": 7.663, "b": 12.724, "c": 17.772}, "sites": [["Cs", "4a", 0.2306, 0.1874, 0.3483], ["Cs", "4a", 0.2442, 0.1261, 0.9462], ["Mg", "4a", 0.0193, 0.001, 0.6524], ["Ge", "4a", 0.0168, 0.5255, 0.3467], ["Ge", "4a", 0.235, 0.5501, 0.6776], ["Ge", "4a", 0.2399, 0.56, 0.017], ["Se", "4a", 0, 0.4027, 0.4497], ["Se", "4a", 0.0038, 0.9127, 0.2622], ["Se", "4a", 0.0089, 0.1212, 0.7677], ["Se", "4a", 0.0154, 0.1207, 0.5353], ["Se", "4a", 0.221, 0.3694, 0.6402], ["Se", "4a", 0.2285, 0.1313, 0.1501], ["Se", "4a", 0.2341, 0.3796, 0.053], ["Se", "4a", 0.2365, 0.3719, 0.8435]]}}, "measured": ["Measured at an unlisted temperature: a = 7.663 Å, b = 12.724 Å and c = 17.772 Å (Morris et al., Chemistry of Materials, 2013; COD 4001805). The relaxed volume is 4.5% larger. In the measured cell, the relaxed fractional coordinates put every atom within 0.13 Å of its measured place. One Cs atom's nearest Cs in the measured crystal lies at 4.36 Å, and in the relaxed one those two lie 4.56 Å apart. Either the calculation or the measurement may be at fault, since published coordinates are often much less sure than the cell."], "notes_on_the_results": {"notes": ["Relaxed Cs₂MgGe₃Se₈: space group P2_12_12_1, 56 atoms in the primitive cell, 32.34 Å³ per atom, 4.18 g/cm³", "Neighbours: Cs1 has 10 Se at 3.65 to 4.41 Å [1 more Se at 4.85 Å]. Cs2 has 9 Se at 3.68 to 3.99 Å. Mg has 4 Se at 2.56 to 2.59 Å [MgSe₄ tetrahedron, angles 99 to 115°]. Ge1, Ge2 and Ge3 have 4 Se at 2.31 to 2.44 Å [GeSe₄ tetrahedron, angles 96 to 117°]. Se1 has 2 Ge at 2.39 and 2.44 Å (102° apart) and 3 Cs (1 at 3.75, 1 at 3.88 and 1 at 4.41 Å). Se2 and Se7 have 2 Ge at 2.39 to 2.44 Å (83 to 101° apart) and 3 Cs at 3.81 to 4.28 Å. Se3 and Se6 have 1 Ge at 2.31 to 2.33 Å, 1 Mg at 2.57 to 2.58 Å and 2 Cs at 3.65 to 3.83 Å. Se4 has 1 Ge at 2.32 Å, 1 Mg at 2.59 Å and 3 Cs (1 at 3.87, 1 at 3.95 and 1 at 3.99 Å). Se5 has 2 Ge at 2.40 and 2.42 Å (83° apart) and 2 Cs at 3.91 and 4.04 Å. Se8 has 1 Ge at 2.32 Å, 1 Mg at 2.56 Å and 1 Cs at 3.69 Å. The shortest Ge–Ge distance is 3.21 Å and Mg–Ge 3.67 Å.", "Formation energy: −0.810 eV per atom, from bcc Cs (space group Im-3m), hcp Mg (space group P6_3/mmc), Ge (space group Fd-3m) and trigonal Se (space group P3_121).", "Magnetism: no moments survive from a start with parallel spins.", "Band gap (r²SCAN-L): 1.74 eV, direct, at Γ."]}, "run_times": {"this_calculation": ["The learned potential PET-MAD, first guess at the structure, which DFT may not use (56 atoms): 18 s on 4 vCPUs (AMD EPYC).", "VASP, r²SCAN-L single point, 2 runs (56 atoms): 29 min (4 k-points, spin-polarised, light settings) and 35 min (12 k-points) on 16 vCPUs (AMD EPYC).", "The learned potential PET-OMat, finite-difference Hessian to precondition DFT's relaxation (56 atoms): 14 s on 4 vCPUs (Intel Xeon).", "VASP, r²SCAN-L relaxation (56 atoms, 4 k-points, 7 steps): 68 min on 32 vCPUs (AMD EPYC).", "VASP, r²SCAN-L single point with band energies (56 atoms, 6 k-points, bands at 45 k-points): 71 min on 16 vCPUs (AMD EPYC).", "Together these used 72 vCPU-hours."]}}